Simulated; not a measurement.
{"material": "amorphous Hf₀.₈Sc₀.₂O₁.₉ on monolayer WSe₂", "family": "amorphous insulators on monolayer channels", "design": {"channel": "WSe2", "host": "Hf", "guest": "Sc", "share": 0.2, "nitrogen": 0}, "what": "one periodic stack of amorphous Hf₀.₈Sc₀.₂O₁.₉ and monolayer WSe₂, with two interfaces", "formula": "Hf32Sc8W12H8O80Se24", "method": "A stack is periodic, with one perfect trigonal prismatic sheet of 12 formula units between the two faces of a film of the insulator. The film was melted and quenched alone by the learned potential PET-MAD, with every mass set to 25 u, and four hydrogens on each face, which extra anions balance (two H₂O in an oxide). Restraints kept it within 21 Å, the anions apart, and each hydrogen on an anion near its face. That potential, with D3's dispersion, laid the sheet on the film and set the stack's height. Then r²SCAN+rVV10 relaxed its atoms for up to about eight steps at Γ, and r²SCAN at one other k-point lined up the sheet and the film's middle by the potentials at their atoms. The insulator's edges are medians over 6 cells of the glass alone, which PET-MAD quenched and r²SCAN relaxed. They are from PBE0 with 1/ε∞ of exact exchange, in one snapshot of PET-MAD's zero-point and 300 K vibrations. The sheet is cut from the 2H crystal, as r²SCAN+rVV10 relaxes that. Its edges are the free sheet's in HSE06, each moved as spin–orbit coupling moves r²SCAN's. The code is our DFT code, but for the crystal, the spin–orbit shifts and the glass's ε∞, which are VASP's.", "check_against_measurements": {"summary": "This method failed its check, against 20 barriers for holes by photoemission on MoS₂ and WS₂ of one or more layers. A change of insulator was 1.31 eV off (root mean square), where 0.5 was allowed and predicting no change gives 1.28. The values were 1.0 eV off, and the worst, one each of TiO₂ and ZnO, 2.5 eV. Three changes of channel on silica were 0.95 eV off, against 0.57. Six conduction edges by internal photoemission were from 0.4 eV too low to 1.4 eV too high. These figures are from before hydrogen was tethered to the anions in the melt. The channel's gap, which the barrier for electrons subtracts, is unchecked, as are the density, the permittivity and the bonds.", "properties": {}}, "caveats": ["The barriers rest on the dipoles of the film's faces, which the potential and the assumed amount of hydrogen set, and the standard errors leave that out. The potential feels no long-range field, and nothing keeps a film unpolarised. So a stack's barriers are for the film's middle, between faces whose own can differ by 2 eV. An insulator that is grown on a sheet may meet it quite differently, and its screening of the sheet's gap isn't included.", "A stack has a gap if r²SCAN gives it over 0.3 eV at its one k-point. The others are averaged in, and the mean is unsound if they are the majority.", "By our own rule, a cell is partly crystallised if its cations' strongest Bragg peak is over half a perfect crystal's. Glassy ones have 0.15 to 0.4 of it, and some lie between.", "The hybrid's gaps of these glasses can miss those of real films by about 2 eV either way. Silica's is 9.9 eV against a measured 8.9 (Afanas'ev and Stesmans, 2000).", "The quick quench leaves defects in some films, such as molecules of water, or silicon with under four anions."], "this_stack": {"electron_barrier_ev": 2.005, "hole_barrier_ev": 2.466, "r2scan_gap_at_one_k_point_ev": 2.282}, "mean_of_all_stacks": {"electron_barrier_ev": 1.656, "hole_barrier_ev": 2.814, "percent_with_a_gap": 100.0}, "partly_crystallised": false, "strongest_bragg_peak_of_the_cations": 0.239, "closest_pair_across_without_hydrogen": {"atoms": "Se–O", "angstrom": 2.96}, "hydrogens_on_no_anion": 0, "quench_ps": 13.8, "structure_from_learned_potential": {"lattice_angstrom": [[11.424, 0.0, 0.0], [-5.712, 9.894, 0.0], [0.0, 0.0, 22.262]], "sites_fractional": [["W", 0.1844, 0.6669, 0.0787], ["Se", 0.8537, 0.3362, 0.006], ["Se", 0.8529, 0.3359, 0.1544], ["W", 0.352, 0.0011, 0.0789], ["Se", 0.0192, 0.668, 0.0036], ["Se", 0.0193, 0.6688, 0.1537], ["W", 0.1851, 0.1679, 0.0785], ["Se", 0.8528, 0.8349, 0.0032], ["Se", 0.8526, 0.8336, 0.1536], ["W", 0.3518, 0.5009, 0.0786], ["Se", 0.0184, 0.1683, 0.0042], ["Se", 0.02, 0.1676, 0.1541], ["W", 0.5185, 0.8316, 0.0792], ["Se", 0.1844, 0.5007, 0.0046], ["Se", 0.1861, 0.5015, 0.154], ["W", 0.5189, 0.3352, 0.0785], ["Se", 0.1867, 0.0016, 0.0037], ["Se", 0.1855, 0.0015, 0.1533], ["W", 0.6858, 0.6684, 0.0784], ["Se", 0.3519, 0.3351, 0.0038], ["Se", 0.3518, 0.3342, 0.1533], ["W", 0.8542, 0.0005, 0.0793], ["Se", 0.5185, 0.6673, 0.0036], ["Se", 0.5189, 0.6652, 0.1531], ["W", 0.6871, 0.1686, 0.08], ["Se", 0.3528, 0.8341, 0.0045], ["Se", 0.3514, 0.8331, 0.1529], ["W", 0.8531, 0.503, 0.0793], ["Se", 0.5213, 0.1677, 0.0056], ["Se", 0.5188, 0.1684, 0.1538], ["W", 0.0191, 0.8345, 0.0784], ["Se", 0.6861, 0.5021, 0.0042], ["Se", 0.685, 0.5016, 0.1535], ["W", 0.0195, 0.3343, 0.0799], ["Se", 0.6858, 0.9993, 0.0064], ["Se", 0.6868, 0.0008, 0.1534], ["Hf", 0.4834, 0.2122, 0.7062], ["O", 0.8787, 0.1843, 0.5501], ["Hf", 0.0645, 0.7077, 0.6634], ["Sc", 0.8651, 0.8713, 0.8259], ["O", 0.5932, 0.9142, 0.7669], ["O", 0.3765, 0.6788, 0.7943], ["O", 0.3618, 0.2758, 0.5374], ["O", 0.5253, 0.6899, 0.6916], ["O", 0.5294, 0.821, 0.592], ["Sc", 0.3574, 0.4235, 0.6788], ["Hf", 0.8969, 0.2281, 0.3565], ["O", 0.2191, 0.2676, 0.6329], ["O", 0.0155, 0.3211, 0.772], ["O", 0.7295, 0.1933, 0.7859], ["O", 0.5272, 0.5348, 0.8512], ["Hf", 0.6945, 0.5155, 0.8319], ["O", 0.4568, 0.4147, 0.4443], ["Hf", 0.7511, 0.2589, 0.5965], ["O", 0.951, 0.1958, 0.4396], ["O", 0.201, 0.974, 0.5332], ["O", 0.6601, 0.2536, 0.4336], ["Hf", 0.5854, 0.7865, 0.435], ["Hf", 0.0254, 0.3865, 0.4868], ["Sc", 0.0613, 0.1711, 0.7743], ["Hf", 0.8692, 0.3522, 0.7348], ["O", 0.1385, 0.6009, 0.4798], ["O", 0.2445, 0.7563, 0.6059], ["Hf", 0.7233, 0.5204, 0.6839], ["O", 0.0536, 0.5623, 0.7293], ["O", 0.412, 0.2137, 0.891], ["O", 0.2025, 0.63, 0.3381], ["O", 0.688, 0.3091, 0.6833], ["Hf", 0.3376, 0.4362, 0.5161], ["O", 0.6563, 0.5898, 0.7535], ["O", 0.1038, 0.5787, 0.8424], ["Hf", 0.3901, 0.7975, 0.3269], ["O", 0.9634, 0.6872, 0.479], ["O", 0.9019, 0.638, 0.3683], ["O", 0.681, 0.8316, 0.8547], ["O", 0.1799, 0.817, 0.7464], ["O", 0.2137, 0.4181, 0.441], ["O", 0.7044, 0.153, 0.9007], ["O", 0.0211, 0.955, 0.7659], ["Hf", 0.7671, 0.43, 0.3854], ["O", 0.4083, 0.1266, 0.4478], ["O", 0.4939, 0.6447, 0.4958], ["O", 0.7168, 0.5052, 0.4632], ["O", 0.4213, 0.5414, 0.5954], ["O", 0.4348, 0.6508, 0.374], ["Hf", 0.7138, 0.0312, 0.834], ["O", 0.89, 0.4122, 0.5331], ["O", 0.9043, 0.0696, 0.833], ["Hf", 0.4616, 0.9621, 0.5982], ["O", 0.6853, 0.7113, 0.387], ["O", 0.3376, 0.9225, 0.2951], ["O", 0.4239, 0.0647, 0.7754], ["Hf", 0.9182, 0.8974, 0.6818], ["O", 0.9803, 0.1024, 0.6888], ["Hf", 0.1921, 0.5031, 0.7822], ["O", 0.6497, 0.0717, 0.64], ["O", 0.404, 0.0967, 0.6272], ["O", 0.7587, 0.8056, 0.4987], ["O", 0.2904, 0.3778, 0.766], ["Hf", 0.2161, 0.0102, 0.7803], ["Hf", 0.6208, 0.711, 0.5749], ["O", 0.1974, 0.1504, 0.828], ["O", 0.1883, 0.845, 0.4267], ["Sc", 0.2045, 0.0176, 0.4495], ["O", 0.0327, 0.0793, 0.5625], ["O", 0.9881, 0.9554, 0.4383], ["Hf", 0.8636, 0.7537, 0.4304], ["O", 0.8819, 0.5174, 0.6394], ["Sc", 0.0753, 0.6478, 0.4005], ["O", 0.2302, 0.4141, 0.8661], ["Hf", 0.5689, 0.7028, 0.7834], ["O", 0.7835, 0.3059, 0.3167], ["O", 0.015, 0.7185, 0.5792], ["O", 0.2411, 0.5151, 0.6904], ["O", 0.7831, 0.0438, 0.3291], ["O", 0.7678, 0.8503, 0.745], ["O", 0.6969, 0.3751, 0.882], ["O", 0.0679, 0.3156, 0.3168], ["O", 0.9067, 0.7138, 0.7042], ["O", 0.1551, 0.8624, 0.8517], ["O", 0.5903, 0.1269, 0.5403], ["O", 0.2792, 0.141, 0.71], ["Hf", 0.024, 0.6684, 0.8022], ["O", 0.5275, 0.3212, 0.7907], ["Hf", 0.1738, 0.7768, 0.5213], ["Hf", 0.8382, 0.5561, 0.5485], ["O", 0.7197, 0.6134, 0.6024], ["O", 0.0989, 0.9225, 0.6498], ["Sc", 0.36, 0.6755, 0.6432], ["O", 0.6279, 0.4347, 0.3361], ["O", 0.5148, 0.3904, 0.674], ["O", 0.3598, 0.4244, 0.3184], ["O", 0.4962, 0.8972, 0.397], ["O", 0.3904, 0.8964, 0.5118], ["O", 0.4253, 0.8648, 0.6842], ["O", 0.4918, 0.9683, 0.861], ["O", 0.688, 0.9811, 0.4701], ["Hf", 0.5553, 0.1948, 0.8533], ["Hf", 0.3631, 0.3395, 0.8446], ["Hf", 0.538, 0.3116, 0.4913], ["O", 0.6565, 0.3678, 0.5655], ["O", 0.8225, 0.4924, 0.7709], ["Sc", 0.6405, 0.9054, 0.6786], ["Hf", 0.8849, 0.0335, 0.4979], ["O", 0.9528, 0.4237, 0.4022], ["O", 0.9117, 0.2978, 0.6547], ["Hf", 0.2249, 0.0964, 0.6078], ["Hf", 0.5234, 0.5129, 0.3672], ["Hf", 0.2304, 0.4666, 0.3551], ["O", 0.8713, 0.6942, 0.8467], ["Sc", 0.3963, 0.865, 0.7728], ["O", 0.5378, 0.8209, 0.2731], ["O", 0.7721, 0.8745, 0.6224], ["Hf", 0.0283, 0.2287, 0.6154], ["O", 0.1491, 0.3871, 0.5524], ["Hf", 0.537, 0.0473, 0.4584], ["H", 0.7098, 0.2592, 0.289], ["H", 0.5591, 0.8661, 0.2347], ["H", 0.7118, 0.9687, 0.3074], ["H", 0.3057, 0.9657, 0.2684], ["H", 0.4663, 0.924, 0.8997], ["H", 0.1489, 0.8767, 0.8939], ["H", 0.7818, 0.2427, 0.9042], ["H", 0.2081, 0.4393, 0.904]]}, "structure_after_r2scan": {"lattice_angstrom": [[11.424, 0.0, 0.0], [-5.712, 9.894, 0.0], [0.0, 0.0, 22.262]], "sites_fractional": [["W", 0.2131, 0.6765, 0.0831], ["Se", 0.8821, 0.3442, 0.0091], ["Se", 0.8817, 0.3445, 0.1588], ["W", 0.3815, 0.0113, 0.0833], ["Se", 0.0474, 0.6771, 0.0077], ["Se", 0.0478, 0.6771, 0.1587], ["W", 0.2148, 0.178, 0.0833], ["Se", 0.8821, 0.8444, 0.0081], ["Se", 0.8819, 0.8432, 0.1587], ["W", 0.382, 0.511, 0.0837], ["Se", 0.048, 0.1774, 0.0082], ["Se", 0.0493, 0.1775, 0.1592], ["W", 0.5486, 0.8422, 0.0837], ["Se", 0.2142, 0.51, 0.0092], ["Se", 0.2149, 0.5111, 0.1589], ["W", 0.5479, 0.3446, 0.0833], ["Se", 0.2149, 0.011, 0.0081], ["Se", 0.2148, 0.0111, 0.1582], ["W", 0.715, 0.6772, 0.0832], ["Se", 0.3812, 0.3456, 0.0083], ["Se", 0.3815, 0.344, 0.1587], ["W", 0.8834, 0.0107, 0.084], ["Se", 0.5481, 0.6768, 0.0078], ["Se", 0.5489, 0.6753, 0.1585], ["W", 0.7149, 0.1773, 0.0837], ["Se", 0.382, 0.8438, 0.0086], ["Se", 0.3799, 0.8428, 0.1571], ["W", 0.8815, 0.5113, 0.0834], ["Se", 0.5486, 0.1779, 0.0093], ["Se", 0.5481, 0.1779, 0.1587], ["W", 0.0483, 0.8435, 0.0833], ["Se", 0.7148, 0.5113, 0.0082], ["Se", 0.7148, 0.5107, 0.1586], ["W", 0.048, 0.3431, 0.0841], ["Se", 0.7158, 0.0092, 0.0097], ["Se", 0.7163, 0.0112, 0.1584], ["Hf", 0.4761, 0.2086, 0.7046], ["O", 0.8658, 0.1763, 0.5508], ["Hf", 0.0556, 0.7038, 0.662], ["Sc", 0.8573, 0.8683, 0.8235], ["O", 0.5858, 0.9116, 0.766], ["O", 0.3688, 0.6755, 0.7921], ["O", 0.3502, 0.2713, 0.5351], ["O", 0.5166, 0.6871, 0.6896], ["O", 0.5207, 0.8178, 0.5901], ["Sc", 0.3506, 0.4209, 0.6774], ["Hf", 0.8883, 0.226, 0.3566], ["O", 0.2109, 0.2655, 0.6314], ["O", 0.0086, 0.3184, 0.7703], ["O", 0.7227, 0.1905, 0.7854], ["O", 0.5206, 0.5319, 0.8499], ["Hf", 0.6877, 0.5125, 0.8304], ["O", 0.4503, 0.4146, 0.4433], ["Hf", 0.7427, 0.2544, 0.5955], ["O", 0.9423, 0.1952, 0.4399], ["O", 0.1901, 0.9705, 0.5312], ["O", 0.6497, 0.2508, 0.4324], ["Hf", 0.575, 0.7824, 0.4335], ["Hf", 0.0186, 0.3878, 0.485], ["Sc", 0.0537, 0.1676, 0.7728], ["Hf", 0.8615, 0.349, 0.7338], ["O", 0.1298, 0.6001, 0.4772], ["O", 0.2358, 0.7534, 0.6044], ["Hf", 0.715, 0.5173, 0.6827], ["O", 0.0456, 0.5591, 0.7279], ["O", 0.4057, 0.213, 0.8917], ["O", 0.1947, 0.6281, 0.3364], ["O", 0.6802, 0.3054, 0.6824], ["Hf", 0.3284, 0.4339, 0.5145], ["O", 0.6478, 0.5872, 0.7519], ["O", 0.0961, 0.5757, 0.8408], ["Hf", 0.3826, 0.7945, 0.3258], ["O", 0.9534, 0.685, 0.4778], ["O", 0.8915, 0.6349, 0.3672], ["O", 0.6742, 0.8285, 0.8529], ["O", 0.1723, 0.8133, 0.7444], ["O", 0.2057, 0.4173, 0.4389], ["O", 0.6959, 0.1492, 0.9016], ["O", 0.0131, 0.9537, 0.7634], ["Hf", 0.7573, 0.4269, 0.3838], ["O", 0.3988, 0.1235, 0.4471], ["O", 0.483, 0.6415, 0.4943], ["O", 0.7087, 0.5013, 0.4621], ["O", 0.4124, 0.5377, 0.5938], ["O", 0.4259, 0.6468, 0.3719], ["Hf", 0.706, 0.0291, 0.8337], ["O", 0.8832, 0.4097, 0.5323], ["O", 0.8959, 0.0661, 0.8309], ["Hf", 0.4528, 0.9586, 0.5969], ["O", 0.6758, 0.7071, 0.3858], ["O", 0.3354, 0.9221, 0.2937], ["O", 0.4149, 0.0615, 0.7737], ["Hf", 0.9102, 0.8949, 0.6797], ["O", 0.9713, 0.0995, 0.687], ["Hf", 0.1842, 0.4999, 0.7806], ["O", 0.6398, 0.0685, 0.6398], ["O", 0.3958, 0.0936, 0.6252], ["O", 0.7479, 0.8014, 0.4971], ["O", 0.2837, 0.3759, 0.7644], ["Hf", 0.2077, 0.0066, 0.7765], ["Hf", 0.6121, 0.7084, 0.5736], ["O", 0.1929, 0.1477, 0.8251], ["O", 0.1767, 0.8431, 0.4246], ["Sc", 0.1948, 0.0164, 0.4477], ["O", 0.0254, 0.0775, 0.561], ["O", 0.9782, 0.9534, 0.4374], ["Hf", 0.8542, 0.7515, 0.4293], ["O", 0.8736, 0.5146, 0.6382], ["Sc", 0.0659, 0.6467, 0.3978], ["O", 0.2237, 0.4104, 0.8649], ["Hf", 0.5614, 0.6997, 0.7821], ["O", 0.7717, 0.2999, 0.3159], ["O", 0.0058, 0.715, 0.5777], ["O", 0.2317, 0.5106, 0.6884], ["O", 0.7786, 0.0415, 0.3295], ["O", 0.7592, 0.8468, 0.7424], ["O", 0.6894, 0.3736, 0.8818], ["O", 0.0582, 0.312, 0.3168], ["O", 0.8993, 0.7119, 0.7025], ["O", 0.1472, 0.8607, 0.849], ["O", 0.5834, 0.122, 0.5389], ["O", 0.2728, 0.1407, 0.7076], ["Hf", 0.0166, 0.666, 0.8008], ["O", 0.5199, 0.3175, 0.7898], ["Hf", 0.1644, 0.7753, 0.5199], ["Hf", 0.8294, 0.5526, 0.547], ["O", 0.71, 0.6092, 0.6009], ["O", 0.0916, 0.9213, 0.648], ["Sc", 0.3503, 0.6713, 0.6414], ["O", 0.6181, 0.4312, 0.3346], ["O", 0.5073, 0.3869, 0.673], ["O", 0.3493, 0.4182, 0.3174], ["O", 0.4836, 0.8913, 0.3969], ["O", 0.38, 0.8944, 0.5104], ["O", 0.4174, 0.8611, 0.6828], ["O", 0.4842, 0.966, 0.8597], ["O", 0.6791, 0.9778, 0.4679], ["Hf", 0.5474, 0.1928, 0.8534], ["Hf", 0.3571, 0.3366, 0.8428], ["Hf", 0.5288, 0.3083, 0.49], ["O", 0.648, 0.3629, 0.5641], ["O", 0.814, 0.4893, 0.769], ["Sc", 0.6322, 0.9024, 0.6777], ["Hf", 0.8745, 0.03, 0.4974], ["O", 0.9425, 0.4219, 0.4007], ["O", 0.9043, 0.2961, 0.6535], ["Hf", 0.2173, 0.0951, 0.6055], ["Hf", 0.5144, 0.5099, 0.3653], ["Hf", 0.2222, 0.4645, 0.3528], ["O", 0.8633, 0.6918, 0.8447], ["Sc", 0.3891, 0.8621, 0.7713], ["O", 0.5362, 0.8211, 0.2749], ["O", 0.764, 0.8722, 0.6199], ["Hf", 0.0201, 0.2266, 0.614], ["O", 0.1399, 0.3852, 0.5505], ["Hf", 0.5276, 0.0439, 0.4573], ["H", 0.6976, 0.2519, 0.2885], ["H", 0.5604, 0.8709, 0.2378], ["H", 0.708, 0.9645, 0.3084], ["H", 0.3074, 0.9772, 0.2729], ["H", 0.4582, 0.9228, 0.8986], ["H", 0.1384, 0.8751, 0.891], ["H", 0.7731, 0.239, 0.9065], ["H", 0.2051, 0.4405, 0.9024]]}, "definitions": "The barrier for holes is the channel's valence edge less the insulator's, and that for electrons is the insulator's conduction edge less the channel's. By our own rule, the glass's valence edge passes over one filled level for every 20 anions, which in oxides usually puts it 0.2 to 0.7 eV under the highest, and with nitrogen can put it further. Its conduction edge passes over up to as many empty levels that are spread over fewer than ten atoms.", "run_times": ["r²SCAN and HSE06 on the channel in our DFT code, 2 runs (3 to 12 atoms): 24 to 45 s each on 16 vCPUs (AMD EPYC, Intel Xeon).", "melt, quench and vibrations of the glass with PET-MAD, 6 runs (87 atoms): 2,039 to 2,196 s each on 4 vCPUs (AMD EPYC).", "r²SCAN relaxation of the glass in our DFT code, 6 runs (87 atoms): 123 to 295 s each on 16 vCPUs (AMD EPYC, Intel Xeon).", "levels of the glass in our DFT code, once with HSE06 and twice with dielectric-dependent PBE0, 6 runs (87 atoms): 292 to 955 s each on 16 vCPUs (AMD EPYC, Intel Xeon).", "melt and quench of the film with PET-MAD, 16 runs (128 atoms): 948 to 3,147 s each on 4 vCPUs (AMD EPYC, Intel Xeon).", "relaxation of the sheet on the film with PET-MAD and D3, 16 runs (164 atoms): 314 to 752 s each on 4 vCPUs (AMD EPYC, Intel Xeon).", "r²SCAN+rVV10 relaxation of the stack in our DFT code, 16 runs (164 atoms): 110 to 326 s each on 16 vCPUs (AMD EPYC, Intel Xeon)."]}